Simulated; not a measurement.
{"formula": "InAsF6", "space_group": "R-3", "property": "Seebeck coefficient against doping and temperature", "of": {"carriers": "holes"}, "method": {"name": "Boltzmann equation at a constant relaxation time, on HSE06's bands with spin–orbit coupling, as our own script fitted them to its levels and r²SCAN's", "program": "The DFT code and BoltzTraP2 26.3.1", "known_error": "In our only tests with gaps over 1 eV in r²SCAN, on three oxides and TiCoSb, whose gaps reach 2.2 eV, it fell short of all 14 measured coefficients, typically by a third."}, "notes": ["BoltzTraP2 interpolated the bands from 391 k-points that symmetry leaves distinct, and misses further points near the edges by about 1 meV.", "Each mass is that of one parabolic band with as many holes and the same conductivity or Seebeck coefficient.", "The values without an axis are for grains of all orientations side by side.", "While one sign of carrier conducts, the coefficient depends on how the relaxation time changes with energy, and not on its length. The second set of values has scattering in proportion to the density of states, which in doped crystals missed measurements by more, nearly always falling short, and sometimes had the wrong sign.", "Doping only moves the Fermi level in the static crystal's bands, which is crude at 10²¹ per cm³. Phonon drag and polarons are left out, and whether the crystal can be so doped or so heated isn't calculated.", "The remaining notes are on the crystal's structure and ground state.", "The gap of a halide in r²SCAN is typically 25 to 35% too narrow, by our tests."], "caution": "Some of these results are doubtful; see the notes after them.", "values": {"net_doping_per_cm3": [1e+18, 1e+19, 1e+20, 1e+21], "seebeck_coefficient_microvolt_per_K": {"300 K": [793, 594, 396, 198], "600 K": [840, 642, 443, 243], "900 K": [859, 661, 462, 262]}, "seebeck_coefficient_with_scattering_by_density_of_states_microvolt_per_K": {"300 K": [793, 595, 397, 204], "600 K": [878, 680, 482, 287], "900 K": [922, 724, 526, 328]}, "seebeck_coefficient_by_axis_microvolt_per_K": {"a": {"300 K": [800, 601, 403, 204], "600 K": [843, 645, 446, 246], "900 K": [860, 661, 463, 262]}, "c": {"300 K": [777, 579, 380, 182], "600 K": [831, 633, 434, 236], "900 K": [857, 659, 460, 261]}}, "conductivity_over_relaxation_time_1e18_per_ohm_m_s": {"300 K": [0.0055, 0.055, 0.55, 5.4], "600 K": [0.0049, 0.049, 0.49, 4.8], "900 K": [0.0046, 0.046, 0.46, 4.5]}, "conductivity_over_relaxation_time_by_axis_1e18_per_ohm_m_s": {"a": {"300 K": [0.0058, 0.058, 0.58, 5.7], "600 K": [0.0054, 0.054, 0.54, 5.3], "900 K": [0.005, 0.05, 0.5, 5.0]}, "c": {"300 K": [0.005, 0.05, 0.49, 4.6], "600 K": [0.004, 0.04, 0.4, 3.8], "900 K": [0.0036, 0.036, 0.36, 3.5]}}, "fermi_level_below_the_valence_band_top_eV": {"300 K": [-0.19, -0.13, -0.07, 0.0], "600 K": [-0.41, -0.29, -0.17, -0.05], "900 K": [-0.65, -0.47, -0.29, -0.1]}, "conductivity_mass_in_electron_masses": {"300 K": [5.1, 5.1, 5.1, 5.3], "600 K": [5.7, 5.7, 5.7, 5.8], "900 K": [6.2, 6.2, 6.2, 6.3]}, "seebeck_mass_in_electron_masses": {"300 K": [10, 10, 10, 9.4], "600 K": [7.3, 7.3, 7.3, 6.9], "900 K": [5.7, 5.7, 5.6, 5.4]}, "highest_power_factor_over_relaxation_time_1e10_W_per_m_K2_s": {"300 K": 21, "600 K": 29, "900 K": 31}, "doping_at_that_power_factor_per_cm3": {"300 K": 1e+21, "600 K": 1e+21, "900 K": 1e+21}, "seebeck_coefficient_at_that_power_factor_microvolt_per_K": {"300 K": 198, "600 K": 243, "900 K": 262}, "gap_of_these_bands_eV": 4.77}, "structure": {"cell": {"a": 7.447, "c": 7.561}, "sites": [["In", "3a", 0, 0, 0], ["As", "3b", 0, 0, 0.5], ["F", "18f", 0.0593, 0.2128, 0.6344]], "relaxed_in": "r²SCAN", "starting_structure": "a calculated one from the Materials Project"}, "ground_state": {"method": "r²SCAN", "program": "dft", "energy_above_hull_meV_per_atom": 279, "magnetic_order": "none"}, "notes_on_the_results": {"notes": ["The holes are so heavy that they may hop rather than move in bands, which the calculation assumes.", "The bands are r²SCAN's, corrected by a fit to HSE06's own levels at 50 k-points. Near the edges the fit misses a point that is left out of it by about 1 meV, on average.", "The bands have a gap of 4.77 eV, against a gap of 4.01 eV in r²SCAN with spin–orbit coupling.", "Within 0.3 eV of their top, the valence bands have maxima at a point near k = (0.01, 0.63, 0.6) (one valley). Here k is in the reciprocal axes of the conventional cell. Valleys with a barrier of under 15 meV between them count as one.", "The highest power factor is sought among the dopings of 10¹⁷ to 10²¹ per cm³ that give the coefficient the carriers' own sign, and leave the Fermi level within 0.5 eV of the gap. At 300, 600 and 900 K it is still rising at one of those limits."]}, "run_times": {"this_property": ["r²SCAN+SOC single point with band energies, 5 runs (8 atoms, 81 k-points): from 6 s (bands at 19 k-points) to 18 s (bands at 148 k-points) on 16 vCPUs (AMD EPYC), summing to 51 s.", "r²SCAN+SOC single point with band energies (8 atoms, 81 k-points, bands at 12 k-points): 11 s on 4 vCPUs (AMD EPYC).", "Gaussian-process model of a hybrid's correction to the bands, 3 runs: 1 to 2 s each on 4 vCPUs (AMD EPYC), summing to 4 s.", "HSE06+SOC single point with band energies, 2 runs (8 atoms, 54 k-points, light settings): 56 s (bands at 21 k-points) and 65 s (bands at 17 k-points) on 16 vCPUs (AMD EPYC).", "BoltzTraP2, band interpolation and Boltzmann transport (8 atoms, 2 bands, 391 irreducible k-points): 5 s on 4 vCPUs (AMD EPYC).", "BoltzTraP2, band interpolation and search for valleys (8 atoms, 2 bands, 391 irreducible k-points): 4 s on 4 vCPUs (AMD EPYC).", "Together these used 47 vCPU-minutes."]}}